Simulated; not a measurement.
{"step": "IrF2* + H* → IrF* + HF*", "face": "IrAl(110)", "about": "Part of a network of reactions for the thermal atomic layer deposition of IrAl on itself. The slab was cut from the crystal at rev-vdW-DF2's lattice (a = 3.006 Å), and is 6.5 Å thick, with its lowest 50% of atoms held and Al and Ir outermost. In rev-vdW-DF2 it had the lowest surface energy, by only 1 to 3%, of 8 endings of 5 low-index faces that aren't polar, each in its smallest cell, at chemical potentials midway between those of the film's equilibria with its two neighbouring solids. In rev-vdW-DF2's tests of this slab with Cl, CO and an adatom, a finer k-mesh than the energies' moved an energy of adsorption by up to 0.04 eV (2.2%), a wider cell (where the site was the same) by 0.02 eV (1.0%), and more held layers by 0.08 eV (4.1%), where the percentages are of those energies' mean size.", "method": "Plane-wave PAW DFT in our DFT code. rev-vdW-DF2 made the structures and vibrations, from starts that learned potentials proposed, and r²SCAN+rVV10, optB88-vdW and RPBE are single points on those structures. optB88-vdW is close kin to rev-vdW-DF2, so their agreement shows little, and RPBE has no dispersion, so it binds large fragments too weakly. A star marks what is adsorbed. Each fragment is alone in its cell on a clean face, where a film that grows is crowded and rough. Energies are electronic, with no zero-point energy unless they say so. The slab is Al32Ir32, with its lowest 32 atoms held, in a cell of 1.02 nm² by 22.5 Å, with a dipole correction. Its k-mesh is 2×2 shifted for structures and 3×3 for energies, which are extrapolated from a Gaussian smearing of 0.2 eV. Each energy had a search for lower electronic states. rev-vdW-DF2's also tested for a magnet, and the other methods have spin only where it found one. Wavenumbers are with the slab held still, so by the reduced mass the stretch of a bond to one of its atoms is too low, by up to about half where that atom is much the lighter. Reactants and products are each at their lowest found, and apart, from runs that aren't among those timed here. Atoms count as bonded within 1.22 times the sum of their covalent radii plus 0.1 Å, and hollows of different stacking aren't told apart.", "search": "The learned potential PET-MAD began 108 scans and 240 guesses with the bonds half made, and refined the lowest, which it also tried at 72 other places. Another learned potential climbed from 32 copies of the lowest tops. DFT tried 2 of the lowest paths, and a lower one may exist. Moves between sites and conformers are taken to be faster than the step. One calculator jumped between all these structures, which is the likely cause of any warning on its trajectory's energy. This is a second and harder search, whose top is given in place of the first one's.", "known_errors": ["Against 15 barriers of small molecules on Ru, Rh, Ir and NiAl, derived from measurements (three are those of functionals that match molecular beams, one of them RPBE), the mean absolute error was 0.41 eV (46% of the mean size) in rev-vdW-DF2, 0.50 (55%) in r²SCAN+rVV10, 0.35 (39%) in optB88-vdW and 0.16 (18%) in RPBE. On average rev-vdW-DF2 put the 7 from the gas 0.56 eV (77%) too low, the 5 splittings on the surface 0.29 eV (31%) too low and the 3 recombinations 0.28 eV (22%) too high. In rev-vdW-DF2, 29 differences between them of over 0.2 eV (0.87 on average) were 58% off, and 86% had the right sign. So rev-vdW-DF2 missed our pass mark (0.2 eV and 25%, with differences under 50% off and 85% right in sign). RPBE met it. Trends between faces are barely tested. No measured case had a halogen, a precursor or a large ligand, or was on Mo or a silicide.", "In all 26 whole reactions that were checked against tabulated enthalpies (of metal halides, carbonyls and RuO₄), all four methods put the way from the gaseous precursor to the film too far uphill, by a mean 1.6 to 1.9 eV a molecule (47% to 57% of the mean size). Their spread doesn't show this error, and how it's shared among the steps is unknown.", "A random 162 steps were searched again on PET-MAD alone, about three times as hard and from another seed. In rev-vdW-DF2 its top was over 0.1 eV lower (about 14% of a typical barrier) in 24, and that much higher in 11. Only 10 of the lower ones were converged saddles that lead to the products, and those were at most 0.5 eV lower.", "As a test of the program alone, VASP made r²SCAN+rVV10 single points on the same structures for 1099 steps of smaller fragments without spin. Its barriers differed from our DFT code's by a mean 0.004 eV (0.6% of their mean size), and by at most 0.03."], "outcome": "The top is a saddle that was converged on DFT's forces, with a negative curvature along its mode. DFT relaxations from its two sides gave the structures before and after it. Those could stop at 0.05 eV/Å, so either may be a shelf and no true minimum.", "top_above_the_reactants_eV": {"rev-vdW-DF2": 1.31, "r²SCAN+rVV10": 1.48, "optB88-vdW": 1.4, "RPBE": 1.17, "range": "0.31 eV, 23% of their mean size (0.17 eV without RPBE)"}, "reaction_energy_eV": {"rev-vdW-DF2": 0.51, "r²SCAN+rVV10": 0.64, "optB88-vdW": 0.59, "RPBE": 0.31, "range": "0.33 eV, 64% of their mean size (0.13 eV without RPBE)", "signs": "agree"}, "rates": {"about": "By transition-state theory, at kT/h over the highest in free energy of the top and the two sides, with no tunnelling, diffusion or count of equivalent paths. Where two fragments meet, a constant is per site, and is to be multiplied by both coverages. The adsorbate's atoms vibrate harmonically on a rigid slab, with imaginary modes and those under 50 cm⁻¹ raised to that, which understates the entropy of what is loosely bound.", "°C": [200, 300, 400], "forward": {"rev-vdW-DF2_zero_point_change_to_the_top_eV": -0.08, "rev-vdW-DF2_prefactor_over_the_top_at_300_°C_per_s": "2.2e+13", "log10_rate_constant_per_s": {"rev-vdW-DF2": [0.1, 2.5, 4.1], "r²SCAN+rVV10": [-1.6, 1.0, 2.9], "optB88-vdW": [-0.8, 1.7, 3.5], "RPBE": [1.6, 3.7, 5.2], "range": [3.2, 2.7, 2.3], "range_without_RPBE": [1.7, 1.5, 1.2]}}, "backward": {"rev-vdW-DF2_zero_point_change_to_the_top_eV": -0.11, "rev-vdW-DF2_prefactor_over_the_top_at_300_°C_per_s": "2.4e+12", "log10_rate_constant_per_s": {"rev-vdW-DF2": [4.9, 6.3, 7.2], "r²SCAN+rVV10": [4.6, 6.0, 7.0], "optB88-vdW": [4.9, 6.2, 7.1], "RPBE": [4.4, 5.8, 6.8], "range": [0.5, 0.5, 0.4], "range_without_RPBE": [0.3, 0.3, 0.2]}}}, "in_rev-vdW-DF2": {"apart": {"IrF2*": "Ir to 2 Al and 2 Ir; F to 1 Al (×2)", "H*": "H to 1 Ir", "IrF*": "Ir to 2 Al and 2 Ir", "HF*": "F to 1 Al"}, "along_the_path": {"before": {"eV_against_the_top_on_the_structures_mesh": -0.78, "parting_Ir1–F3_Å": 1.92, "forming_F3–H4_Å": 2.38, "bonded": "Ir to 2 Al and 2 Ir; F to 1 Ir; H to 1 Ir"}, "top": {"eV_against_the_top_on_the_structures_mesh": 0.0, "parting_Ir1–F3_Å": 2.11, "forming_F3–H4_Å": 1.47, "bonded": "Ir to 2 Al and 2 Ir; H to 1 Ir"}, "after": {"eV_against_the_top_on_the_structures_mesh": -0.87, "parting_Ir1–F3_Å": 4.04, "forming_F3–H4_Å": 0.96, "bonded": "Ir to 2 Al and 2 Ir; F to 1 Al"}}, "at_the_top": {"bonds_to_the_slab_Å": {"Ir1–Al(s)": [2.37, 2.37], "Ir1–Ir(s)": [2.59, 2.8], "H4–Ir(s)": [1.72]}, "own_bonds_Å": {"Ir1–F2": 1.91, "Ir1–F3": 2.11}, "bader_charge_e": -1.26, "bader_charges_e": {"Ir1": -0.31, "F2": -0.55, "F3": -0.6, "H4": 0.21}, "work_function_eV": {"clean": 5.22, "with_it": 6.44}, "d_band_centre_of_the_bonded_atoms_when_clean_eV": -1.69, "largest_move_of_a_slab_atom_Å": 0.27, "wavenumbers_cm-1": "533i 52 74 75 112 147 159 238 465 565 644 1181", "structure_Å": "Ir1 0.00 0.00 1.57; F2 -0.79 0.55 3.23; F3 1.37 -0.96 2.85; H4 1.89 -1.33 1.54; Al(s) -0.90 -1.53 0.00; Al(s) 1.14 1.36 0.00; Ir(s) -1.58 1.11 -0.15; Ir(s) 1.79 -1.27 -0.17"}}, "run_times": ["a search for a fragment's poses with the learned potential PET-MAD (67 atoms): 823 s on 16 vCPUs (Intel Xeon 6975P-C).", "a search for a step's saddles with the learned potential PET-MAD (68 atoms): 5,693 s on 16 vCPUs (AMD EPYC 9755).", "rev-vdW-DF2 search for a saddle and its ends in our DFT code, with the learned potential PET-MAD choosing the steps (68 atoms): 1,624 s on 16 vCPUs (AMD EPYC 9755).", "rev-vdW-DF2 relaxation of a slab in our DFT code (64 atoms): 18 s on 16 vCPUs (AMD EPYC).", "rev-vdW-DF2 single point on a slab in our DFT code, with a search for lower electronic states, 3 runs (64 to 68 atoms): 18 to 344 s each on 16 vCPUs (AMD EPYC, AMD EPYC 9755).", "r²SCAN+rVV10 single point on a slab in our DFT code, with a search for lower electronic states, 2 runs (64 to 68 atoms): 67 to 175 s each on 16 vCPUs (AMD EPYC, AMD EPYC 9755).", "optB88-vdW single point on a slab in our DFT code, with a search for lower electronic states, 2 runs (64 to 68 atoms): 24 to 61 s each on 16 vCPUs (AMD EPYC, AMD EPYC 9755).", "RPBE single point on a slab in our DFT code, with a search for lower electronic states, 2 runs (64 to 68 atoms): 18 to 45 s each on 16 vCPUs (AMD EPYC, AMD EPYC 9755).", "searches for saddles and their ends with a learned potential, and not DFT (68 atoms): 34 s on one shared H100.", "rev-vdW-DF2 force constants of an adsorbate by finite differences in our DFT code (68 atoms): 426 s on 16 vCPUs (AMD EPYC 9755)."]}